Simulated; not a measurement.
{"series": "Capture at the (-2/-3) level of Y_Hf in Hf₀.₅Zr₀.₅O₂ in hafnia's polar orthorhombic form, with Hf and Zr in alternate (001) planes, alone and with a neighbouring defect", "what_changes": "the neighbour", "about": "These values are gathered from the members' own records, and the series may have further members that aren't given here. A pair of members is compared in the methods that have both. The methods disagree on it if two put it in opposite orders, each by more than any stated margin, and it's otherwise too close to tell if one is within that margin. Signs are counted likewise. A percentage is null where the mean size is within the margin. Agreement between methods doesn't show that they're right.", "quantities": [{"quantity": "the level above the valence band, in eV", "methods_and_checks": ["DFT, in supercells of 120 to 224 sites, with the screened hybrid HSE06, r²SCAN with 1/ε∞ of exact exchange (DD-r²SCAN), the middle-range hybrid HISS and plain r²SCAN. Each has its own band edges and its own curves, along the line between the two charges' minima. A small v is a vacancy. HSE06's levels passed their lab check, missing 55 measured ones, mostly in Si, Ge and GaN, by 0.13 eV on average (10% of the gap), while HISS's and r²SCAN's failed it. HSE06's differences within a host missed by 0.14 eV, nearly their own mean size, its only three in oxides were about 0.4 eV too shallow, and no gate oxide or silicon nitride was checked."], "members": [{"member": "Y_Hf–v_O", "note": "It lies on site 2 of O's 4 kinds (2 Hf and 1 Zr at a mean 2.11 Å in the crystal). -2 is never the stable charge. Its own record has further notes.", "HSE06": 5.22, "DD-r²SCAN": 5.7, "HISS": 6.0, "r²SCAN": 4.43}, {"member": "C_O–Y_Hf", "note": "It lies on site 4 of O's 4 kinds (2 Hf and 2 Zr at a mean 2.19 Å in the crystal). Its own record has further notes.", "HSE06": 3.49, "DD-r²SCAN": 3.97, "HISS": 4.26, "r²SCAN": 2.77}, {"member": "Mg_Hf–Y_Hf", "note": "-2 is never the stable charge. Its own record has further notes.", "HSE06": 1.39, "DD-r²SCAN": 1.84, "HISS": 2.01, "r²SCAN": 0.71}, {"member": "Ti_Hf–Y_Hf", "note": "Its own record has further notes.", "HSE06": 5.27, "DD-r²SCAN": 5.57, "HISS": 5.85, "r²SCAN": 4.4}, {"member": "Sr_Hf–Y_Hf", "note": "-2 is never the stable charge. Its own record has further notes.", "DD-r²SCAN": 1.7, "HISS": 1.81, "r²SCAN": 0.65}, {"member": "Ta_Hf–Y_Hf", "note": "-2 is never the stable charge. -3 is never the stable charge. Its own record has further notes. It's outside the gap in r²SCAN.", "HSE06": 5.31, "DD-r²SCAN": 5.77, "HISS": 6.14, "r²SCAN": 4.51}, {"member": "W_Hf–Y_Hf", "note": "-3 is never the stable charge. Its own record has further notes.", "HSE06": 5.19, "DD-r²SCAN": 5.65, "HISS": 6.09, "r²SCAN": 4.26}]}, {"quantity": "the mean of the two charges' relaxation energies, in eV", "methods_and_checks": ["DFT, in supercells of 120 to 224 sites, with the screened hybrid HSE06, r²SCAN with 1/ε∞ of exact exchange (DD-r²SCAN), the middle-range hybrid HISS and plain r²SCAN. Each has its own band edges and its own curves, along the line between the two charges' minima. A small v is a vacancy. These missed their lab check: 20 in HSE06, mostly in GaN, were too large by 0.17 eV on average (53% of their mean), as an offset and not a factor, though changes within a host were good to 28%."], "members": [{"member": "Y_Hf–v_O", "note": "It lies on site 2 of O's 4 kinds (2 Hf and 1 Zr at a mean 2.11 Å in the crystal). -2 is never the stable charge. Its own record has further notes.", "HSE06": 0.8, "DD-r²SCAN": 0.82, "HISS": 0.86, "r²SCAN": 0.7}, {"member": "C_O–Y_Hf", "note": "It lies on site 4 of O's 4 kinds (2 Hf and 2 Zr at a mean 2.19 Å in the crystal). Its own record has further notes.", "HSE06": 0.96, "DD-r²SCAN": 0.98, "r²SCAN": 0.89}, {"member": "Mg_Hf–Y_Hf", "note": "-2 is never the stable charge. Its own record has further notes. r²SCAN's rests on an extended curve.", "DD-r²SCAN": 1.41, "HISS": 1.55, "r²SCAN": 1.11}, {"member": "Ti_Hf–Y_Hf", "note": "Its own record has further notes. r²SCAN's rests on an extended curve.", "HSE06": 0.88, "DD-r²SCAN": 0.94, "r²SCAN": 0.66}, {"member": "Sr_Hf–Y_Hf", "note": "-2 is never the stable charge. Its own record has further notes. HSE06's and r²SCAN's rest on an extended curve.", "HSE06": 1.47, "DD-r²SCAN": 1.48, "HISS": 1.6}, {"member": "Ta_Hf–Y_Hf", "note": "-2 is never the stable charge. -3 is never the stable charge. Its own record has further notes. HSE06's, DD-r²SCAN's, HISS's and r²SCAN's rest on an extended curve."}, {"member": "W_Hf–Y_Hf", "note": "-3 is never the stable charge. Its own record has further notes. HSE06's, DD-r²SCAN's, HISS's and r²SCAN's rest on an extended curve.", "HSE06": 1.22, "DD-r²SCAN": 1.24, "HISS": 1.22, "r²SCAN": 1.22}]}, {"quantity": "the classical barrier to capturing an electron, in eV, where the level is in the gap and the curves give one under 2.5", "methods_and_checks": ["DFT, in supercells of 120 to 224 sites, with the screened hybrid HSE06, r²SCAN with 1/ε∞ of exact exchange (DD-r²SCAN), the middle-range hybrid HISS and plain r²SCAN. Each has its own band edges and its own curves, along the line between the two charges' minima. A small v is a vacancy. These missed their lab check: half of 16 in HSE06 were 0.12 to 2.3 eV where the measured activation energy is under 0.09, so a high one doesn't show that the real capture is slow."], "members": [{"member": "Y_Hf–v_O", "note": "It lies on site 2 of O's 4 kinds (2 Hf and 1 Zr at a mean 2.11 Å in the crystal). -2 is never the stable charge. Its own record has further notes.", "HSE06": 0.05, "DD-r²SCAN": 0.01, "HISS": 0.04}, {"member": "C_O–Y_Hf", "note": "It lies on site 4 of O's 4 kinds (2 Hf and 2 Zr at a mean 2.19 Å in the crystal). Its own record has further notes."}, {"member": "Mg_Hf–Y_Hf", "note": "-2 is never the stable charge. Its own record has further notes."}, {"member": "Ti_Hf–Y_Hf", "note": "Its own record has further notes. r²SCAN's rests on an extended curve.", "HSE06": 0.08, "DD-r²SCAN": 0.01, "HISS": 0.04}, {"member": "Sr_Hf–Y_Hf", "note": "-2 is never the stable charge. Its own record has further notes."}, {"member": "Ta_Hf–Y_Hf", "note": "-2 is never the stable charge. -3 is never the stable charge. Its own record has further notes. HSE06's and HISS's rest on an extended curve."}, {"member": "W_Hf–Y_Hf", "note": "-3 is never the stable charge. Its own record has further notes. DD-r²SCAN's and r²SCAN's rest on an extended curve.", "DD-r²SCAN": 0.05}]}, {"quantity": "the classical barrier to capturing a hole, in eV, where the level is in the gap and the curves give one under 2.5", "methods_and_checks": ["DFT, in supercells of 120 to 224 sites, with the screened hybrid HSE06, r²SCAN with 1/ε∞ of exact exchange (DD-r²SCAN), the middle-range hybrid HISS and plain r²SCAN. Each has its own band edges and its own curves, along the line between the two charges' minima. A small v is a vacancy. These missed their lab check: half of 16 in HSE06 were 0.12 to 2.3 eV where the measured activation energy is under 0.09, so a high one doesn't show that the real capture is slow."], "members": [{"member": "Y_Hf–v_O", "note": "It lies on site 2 of O's 4 kinds (2 Hf and 1 Zr at a mean 2.11 Å in the crystal). -2 is never the stable charge. Its own record has further notes. HSE06's is over 2.5."}, {"member": "C_O–Y_Hf", "note": "It lies on site 4 of O's 4 kinds (2 Hf and 2 Zr at a mean 2.19 Å in the crystal). Its own record has further notes. DD-r²SCAN's and r²SCAN's rest on an extended curve."}, {"member": "Mg_Hf–Y_Hf", "note": "-2 is never the stable charge. Its own record has further notes. HSE06's, DD-r²SCAN's, HISS's and r²SCAN's rest on an extended curve.", "HSE06": 0.0, "DD-r²SCAN": 0.04, "HISS": 0.04, "r²SCAN": 0.02}, {"member": "Ti_Hf–Y_Hf", "note": "Its own record has further notes. HSE06's is over 2.5."}, {"member": "Sr_Hf–Y_Hf", "note": "-2 is never the stable charge. Its own record has further notes. HSE06's, DD-r²SCAN's, HISS's and r²SCAN's rest on an extended curve.", "HSE06": 0.0, "DD-r²SCAN": 0.02, "HISS": 0.03, "r²SCAN": 0.03}, {"member": "Ta_Hf–Y_Hf", "note": "-2 is never the stable charge. -3 is never the stable charge. Its own record has further notes. HSE06's is over 2.5."}, {"member": "W_Hf–Y_Hf", "note": "-3 is never the stable charge. Its own record has further notes. HSE06's is over 2.5."}]}]}